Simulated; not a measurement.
{"formula": "C4H10O", "space_group": "P1", "property": "Bader charges", "method": {"name": "r²SCAN+rVV10, with Bader's analysis of the density", "program": "our DFT code", "known_error": "In our tests on over 100 crystals, our DFT code's and VASP's mean charges of an element differed by 0.01 e in the median, and by about 0.3 e at most, in perchlorates, where our DFT code's match a calculation with all the electrons."}, "notes": ["Sites are numbered by element in the order of the structure's list, and are given only where an element's atoms differ by 0.05 e or more.", "A Bader charge is not an oxidation state: in a salt it's usually smaller, and in an alloy it also counts how the atoms share the space.", "Our own script averages the atoms' charges, and gives any maximum of the density on a bond between two like atoms of a non-metal or metalloid to those atoms.", "The remaining notes are on the crystal's structure and ground state.", "In a crystal of molecules, the gap in r²SCAN+rVV10 was typically 35 to 45% narrower than by G₀W₀ in our tests."], "caution": "The crystal's structure or ground state is in some doubt; see the notes after the results.", "structure": {"cell": {"a": 5.001, "b": 5.438, "c": 8.696, "alpha": 79.42, "beta": 73.99, "gamma": 78.22}, "sites": [["C", "1a", 0, 0, 0], ["C", "1a", 0.0037, 0.8915, 0.5266], ["C", "1a", 0.2325, 0.2605, 0.3584], ["C", "1a", 0.2644, 0.0186, 0.4765], ["C", "1a", 0.4917, 0.3872, 0.3143], ["C", "1a", 0.4833, 0.4641, 0.7807], ["C", "1a", 0.7307, 0.1032, 0.9463], ["C", "1a", 0.7567, 0.3469, 0.8285], ["H", "1a", -0.0421, 0.842, 0.4213], ["H", "1a", 0.0308, 0.7189, 0.6114], ["H", "1a", 0.0631, 0.1502, 0.0443], ["H", "1a", 0.0456, 0.3927, 0.4097], ["H", "1a", 0.1714, 0.9422, 0.8969], ["H", "1a", 0.1975, 0.2144, 0.2487], ["H", "1a", 0.3116, 0.0617, 0.5836], ["H", "1a", 0.2999, 0.6552, 0.1739], ["H", "1a", 0.3155, 0.5118, 0.8869], ["H", "1a", 0.4478, 0.888, 0.4202], ["H", "1a", 0.4134, 0.3329, 0.7244], ["H", "1a", 0.5097, 0.4591, 0.4207], ["H", "1a", 0.5072, 0.637, 0.695], ["H", "1a", 0.558, 0.1415, 0.0523], ["H", "1a", 0.6809, 0.2477, 0.2784], ["H", "1a", 0.6768, 0.9598, 0.8912], ["H", "1a", 0.8199, 0.4827, 0.8849], ["H", "1a", 0.7979, 0.7271, 0.1384], ["H", "1a", 0.8187, 0.0181, 0.585], ["H", "1a", 0.9259, 0.3091, 0.7207], ["O", "1a", 0.4933, 0.588, 0.183], ["O", "1a", 0.9737, 0.7911, 0.1265]], "relaxed_in": "r²SCAN+rVV10", "starting_structure": "a measured one from the Crystallography Open Database"}, "values": {"mean_charges_e": {"C": 0.14, "H": 0.07, "O": -1.2}, "charges_of_unlike_sites_e": {"C1": 0.51, "C2": -0.02, "C3": 0.02, "C4": 0.04, "C5": 0.51, "C6": -0.02, "C7": 0.02, "C8": 0.04, "H1": 0.02, "H2": 0.01, "H3": 0.0, "H4": 0.0, "H5": 0.0, "H6": 0.0, "H7": -0.02, "H8": 0.63, "H9": 0.02, "H10": 0.01, "H11": -0.01, "H12": 0.0, "H13": 0.0, "H14": 0.01, "H15": 0.02, "H16": 0.0, "H17": 0.01, "H18": 0.64, "H19": 0.0, "H20": -0.01}, "mean_basin_volumes_Å3": {"C": 8.3, "H": 6.1, "O": 16.1}}, "ground_state": {"method": "r²SCAN+rVV10", "program": "our DFT code", "energy_above_hull_meV_per_atom": 75, "magnetic_order": "none"}, "notes_on_the_results": {"notes": ["The remaining notes are on the crystal's structure and ground state.", "Its volume ends 8% smaller than in the measured structure from which it began. The calculation leaves out thermal and zero-point expansion.", "Another structure of this formula, in space group P-1, made of separate C₄H₁₀O molecules whose atoms are bonded differently, lies 18 meV per atom below the crystal."]}, "run_times": {"this_property": ["Our DFT code, r²SCAN+rVV10 single point with Bader charges (30 atoms, 192 k-points): 18 s on 16 vCPUs (AMD EPYC)."]}}